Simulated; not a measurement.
{"formula": "AgTaO3", "space_group": "R-3c", "property": "point defect", "of": {"defect": "interstitial Ta"}, "method": {"name": "HSE06 supercell at one k-point, with the atoms held where r²SCAN left them after a search in PBEsol, and corrected for its size", "program": "VASP 6.6.1, with our DFT code for the band gap and the permittivities, and pydefect 0.10.1 for the correction"}, "notes": ["Each charge's spin was chosen at a k-point that splits degenerate levels, and in PBEsol unless another came close there, so a higher one may be the true one. Only its likeliest places were calculated, so a lower one may have been missed. Only the nearest neighbours are listed, so longer bonds may be left out.", "The remaining notes are on the crystal's structure and ground state.", "r²SCAN puts Cu's and Ag's filled d levels too high, so such a compound's gap is typically 0.8 to 1.5 eV too narrow, and can close."], "caution": "Some of these results are doubtful; see the notes after them.", "values": {"host_band_gap_eV": 3.37, "stable_charges": null, "transition_levels": [{"charges": "+5/+4", "above_valence_band_eV": 2.93, "below_conduction_band_eV": 0.45}, {"charges": "+4/+3", "above_valence_band_eV": 3.12, "below_conduction_band_eV": 0.25}, {"charges": "+3/+1", "above_valence_band_eV": null, "below_conduction_band_eV": null}, {"charges": "+1/0", "above_valence_band_eV": null, "below_conduction_band_eV": null}]}, "structure": {"cell": {"a": 5.522, "c": 13.763}, "sites": [["Ag", "6a", 0, 0, 0.25], ["Ta", "6b", 0, 0, 0], ["O", "18e", 0.442, 0, 0.25]], "relaxed_in": "r²SCAN", "starting_structure": "a calculated one from the Materials Project"}, "ground_state": {"method": "r²SCAN", "program": "our DFT code", "energy_above_hull_meV_per_atom": 0, "magnetic_order": "none"}, "notes_on_the_results": {"notes": ["Charges from +5 to −1 were calculated, in a supercell of 60 atoms whose images lie 9.6 Å apart. There, at one mean-value k-point, away from Γ, VASP relaxed 17 defect structures with PBEsol, and then, with r²SCAN, the best at each charge that the defect held. A relaxation stops, often at its first step in the second functional, once it is predicted to gain under 4 meV more in the first or 8 meV in the second, and that gain is counted. One that runs out of steps may have up to 50 meV left. The size correction (after Kumagai and Oba) uses a static permittivity taken as over 200. In our DFT code's perturbation theory with r²SCAN a polar vibration is too near zero in frequency to fix the permittivity, and that vibration is taken as real and very soft.", "VASP then ran HSE06 on seven of the defect's structures and on the perfect cell, with the atoms held. Those are the states that were stable in r²SCAN or might become so, with any other spin that lay lowest in PBEsol but that neither of the two could hold, and the hybrid hasn't tested any other charge. The valence-band top is the perfect cell's highest level, moved by r²SCAN's step from its k-point to the true top, and the gap of 3.4 eV is HSE06's by our DFT code. These values leave out spin–orbit coupling, which narrows the ground state's gap by 0.06 eV.", "The study in r²SCAN has these doubts. A separate search, for the crystal's doping limits, found this defect lower, with a formation energy at the valence-band top of −3.84 eV at a charge of +6. So which charges are stable isn't settled, nor is any level or energy that this undercuts. The hybrid ran only on its structures, so a level beside a charge of +6 isn't settled here either.", "As the Fermi level rises through the gap, the defect's charge seems to go from +5 to +4, then +3, then +1, then 0. (+5/+4) lies 2.93 eV above the valence-band top and 0.45 eV below the conduction-band bottom. (+4/+3) lies 3.12 eV above the valence-band top and 0.25 eV below the conduction-band bottom. (+3/+1) isn't settled: at a charge of +2, its electron might trap itself in so polar a crystal, and no distortion that would trap it was calculated. Whatever that state's energy, the charges +3 and +1 cross 3.15 eV above the valence-band top and 0.22 eV below the conduction-band bottom. The charge of +1 may not be stable at all, since the state at a charge of +2 may lie lower. (+1/0) isn't settled: at a charge of 0, its electron might trap itself in so polar a crystal, and no distortion that would trap it was calculated. It isn't known whether the defect can turn negative.", "Counting from the valence-band top, the study from r²SCAN's energies, in the same gap, has (+5/+4) at 2.87 eV; (+4/+1) unsettled at 3.19 eV; (+1/0) not settled. That study's energy at a charge of +4 isn't plain r²SCAN's, whose self-interaction tends to spread a carrier. The trapped electron's energy is taken from its orbital, as calculated in the same structure without that carrier.", "At a charge of +3, it has 4 O at 1.93 to 1.97 Å. At a charge of +4, with one unpaired electron and 74% of the atoms' spin on one Ta and one Ag, it has 5 O at 1.97 to 2.15 Å, and one Ag atom has moved 1.4 Å away from it. At a charge of +1, it has 4 O at 2.03 to 2.11 Å. At a charge of +5, it has 6 O at 1.90 to 2.23 Å, and one Ag atom has moved 1.4 Å away from it.", "With self-interaction taken out, the study in r²SCAN traps an electron 0.50 eV from the conduction-band bottom, at a charge of +4. Methods can differ by half an eV or more on such a carrier, even on one structure.", "Where Ta has a partly filled d or f shell, its levels are less sure, since its structures and spins come from semilocal functionals, and a hybrid too can misplace such a shell. At a charge of +5 the correction for the cell's size is 1.4 eV. It takes the charge as a point, and hasn't been tested here at so high a charge, so what rests on that state is less sure than usual.", "These further numbers aren't settled. By HSE06's own states, at +5, +4, +3, +2, +1 and 0, (+3/+2) lies 0.08 eV inside the conduction band, and (+1/0) lies 0.26 eV inside the conduction band. The energy of so spread an electron depends on the cell. At its one k-point, the perfect crystal's lowest empty level lies 0.58 eV above the conduction-band bottom, and the electron gains up to 0.18 eV by exchange with itself.", "The charge +4 is stable by only 0.09 eV, which is within this method's error, so it may not be stable at all. In such a compound of Ta, HSE06's gap may be too wide as well as too narrow, and the levels' depths err with it."], "on_the_method": {"known_error": "This sort of defect wasn't checked systematically, but donors' levels deeper than 0.1 eV were 0.3 eV from measured ones on average, and anion vacancies' 0.5 eV."}}, "run_times": {"this_property": ["Our DFT code, HSE06 single point with band energies (10 atoms, 4×4×4 k-mesh, bands at 2 k-points): 22 s on 16 vCPUs (AMD EPYC).", "Our DFT code, r²SCAN single point with band energies (10 atoms, 196 k-points, bands at 4 k-points): 9 s on 4 vCPUs (AMD EPYC).", "Our DFT code, r²SCAN DFPT Γ-point phonons, permittivity and Born charges with their ground state (10 atoms, 5×5×5 k-mesh, further k-points of its own for the field's response): 20 s on 16 vCPUs (AMD EPYC).", "Our DFT code, r²SCAN DFPT Γ-point phonons with their ground state (10 atoms, 8×8×8 k-mesh): 35 s on 16 vCPUs (AMD EPYC).", "pydefect, finite-size charge corrections, 35 runs: 2 to 4 s each on 4 vCPUs, summing to 78 s.", "Its runs, timed or not, include those on the perfect crystal, and the semilocal search for the defect's structures."]}}